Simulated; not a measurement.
{"formula": "Sr3Pt3Zn2", "space_group": "Cmcm", "property": "Bader charges", "method": {"name": "r²SCAN, with Bader's analysis of the density", "program": "our DFT code", "known_error": "In our tests on over 100 crystals, our DFT code's and VASP's mean charges of an element differed by 0.01 e in the median, and by about 0.3 e at most, in perchlorates, where our DFT code's match a calculation with all the electrons."}, "notes": ["Sites are numbered by element in the order of the structure's list, and are given only where an element's atoms differ by 0.05 e or more.", "A Bader charge is not an oxidation state: in a salt it's usually smaller, and in an alloy it also counts how the atoms share the space.", "Our own script averages the atoms' charges, and gives any maximum of the density on a bond between two like atoms of a non-metal or metalloid to those atoms.", "Electrons between the atoms, as in an electride, count as an atom's unless the density has a maximum there.", "The values leave out spin–orbit coupling."], "structure": {"cell": {"a": 4.427, "b": 11.246, "c": 14.85}, "sites": [["Sr", "4c", 0, 0.131, 0.25], ["Sr", "8f", 0, 0.4159, 0.1095], ["Pt", "4c", 0, 0.8203, 0.25], ["Pt", "8f", 0, 0.1125, 0.0392], ["Zn", "8f", 0, 0.2847, 0.5866]], "relaxed_in": "r²SCAN", "starting_structure": "a calculated one from the Alexandria database"}, "values": {"mean_charges_e": {"Sr": 1.34, "Pt": -1.44, "Zn": 0.15}, "charges_of_unlike_sites_e": {"Pt1": -1.72, "Pt2": -1.29}, "mean_basin_volumes_Å3": {"Sr": 19.3, "Pt": 31.1, "Zn": 16.8}}, "ground_state": {"method": "r²SCAN", "program": "our DFT code", "energy_above_hull_meV_per_atom": 31, "magnetic_order": "none"}, "run_times": {"this_property": ["Our DFT code, r²SCAN single point with Bader charges (16 atoms, 288 k-points): 24 s on 16 vCPUs (AMD EPYC)."]}}